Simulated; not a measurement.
{"formula": "LiAlGe", "space_group": "F-43m", "property": "infrared spectrum", "method": {"name": "r²SCAN, from the harmonic vibrations at Γ and the Born charges", "program": "dft", "known_error": "In our tests of r²SCAN on 200 measured infrared and Raman lines of 41 crystals, half of the frequencies were within 1.6% and nine in ten within 7%, soft ones worst, but no intensity was compared with a measurement."}, "notes": ["By symmetry, the optical modes are 2T2, seen in both Raman and infrared spectra.", "Only a few kinds of bond are examined in naming a mode's motion, so it may also stretch others.", "The lines are at their harmonic, transverse frequencies. Stability away from Γ wasn't calculated. Intensities are areas, averaged over directions and for a mole of the formula as it's written. A relative one has the largest as 100. Only the main shares of the kinetic energy are given."], "caution": "The crystal's structure or ground state is in some doubt; see the notes after the results.", "values": {"infrared_active_lines": 2, "strongest_line_cm-1": 299, "its_intensity_km_per_mol": 898, "total_intensity_km_per_mol": 989, "highest_polar_longitudinal_frequency_cm-1": 354, "lines": [{"frequency_cm-1": 299, "symmetry": "T2", "relative_intensity": 100, "raman_active": true, "kinetic_energy": "Al 54%, Ge 32%", "motion": "stretches Al–Ge"}, {"frequency_cm-1": 346, "symmetry": "T2", "relative_intensity": 10, "raman_active": true, "kinetic_energy": "Li 80%, Al 20%", "motion": "stretches Li–Ge"}]}, "structure": {"cell": {"a": 5.968}, "sites": [["Li", "4a", 0, 0, 0], ["Al", "4b", 0.5, 0.5, 0.5], ["Ge", "4c", 0.25, 0.25, 0.25]], "relaxed_in": "r²SCAN", "starting_structure": "a measured one from the Crystallography Open Database"}, "ground_state": {"method": "r²SCAN", "program": "dft", "energy_above_hull_meV_per_atom": 0, "magnetic_order": "none"}, "notes_on_the_results": {"notes": ["The Born charges, as means over directions and each element's atoms, are 0.96 for Li, 1.71 for Al and −2.66 for Ge. A flat surface's strongest phonon polariton, at which the permittivity is −1, lies at 326 cm⁻¹.", "The remaining notes are on the crystal's structure and ground state.", "Learned potentials relaxed some other structures of this formula and put them higher, and DFT didn't calculate them, so one may still be lower.", "In r²SCAN, a gap as narrow as this crystal's is often half the real one, or less."]}, "run_times": {"this_property": ["r²SCAN DFPT Γ-point phonons, permittivity and Born charges with their ground state (3 atoms, 7×7×7 k-mesh, 10×10×10 k-mesh for the density and further k-points of its own for the field's response): 20 s on 4 vCPUs (AMD EPYC)."]}}